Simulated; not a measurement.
{"formula": "La2Cu4ZnGe3", "space_group": "P-4m2", "property": "optical response and colour of a metal", "method": {"name": "r²SCAN", "program": "dft", "known_error": "In our tests on 21 metals, its reflectance near 633 nm missed the measured one by 4 percentage points in the median, but by 19 to 28 in copper, TiN and AuAl₂, and in an earlier test by 38 in VN."}, "notes": ["The spectrum is that of independent particles, without local fields or spin–orbit coupling. The free electrons' damping isn't calculated, but taken as 0.1 eV. The transitions between bands are smeared by 0.1 eV, and their lifetimes, which would smooth peaks and dips, are left out.", "A reflectance is a flat surface's at normal incidence, and the colour is that of its mirror reflection in daylight. They and ε are means over polarisations. The film is free-standing and has that mean ε, and the sunlight is AM1.5G. The sphere is far smaller than the wavelength, and a value for a range is a mean over photon energy.", "r²SCAN puts the filled d bands of Cu too high, so any transitions from them begin too low, in a true metal by some tenths of an eV. r²SCAN misplaces the f levels of La, so the transitions from or to them are unreliable.", "The lowest plasmon is taken as the first energy at which ε₁ rises through zero with an ε₂ under 2, or under 5 if that zero is sharp. The strongest peak of energy loss can lie far higher. Over 8 eV ε₁ often grazes zero, so the plasmon can be many eV wide, and another zero could have counted. Its energy hasn't been tested against measurement."], "structure": {"cell": {"a": 4.229, "c": 10.054}, "sites": [["La", "2g", 0, 0.5, 0.2435], ["Cu", "1a", 0, 0, 0], ["Cu", "1b", 0.5, 0.5, 0], ["Cu", "2g", 0, 0.5, 0.6279], ["Zn", "1c", 0.5, 0.5, 0.5], ["Ge", "1d", 0, 0, 0.5], ["Ge", "2g", 0, 0.5, 0.8697]], "relaxed_in": "r²SCAN", "starting_structure": "a calculated one from the Alexandria database"}, "values": {"unscreened_plasma_energy_of_free_electrons_eV": 4.47, "least_unscreened_plasma_energy_over_polarisations_eV": 3.75, "polarisation_of_plasmon_and_onset": "across c", "lowest_plasmon_eV": 14.16, "interband_onset_eV": null, "reflectance_percent": {"450 nm": 46, "550 nm": 45, "633 nm": 49, "650 nm": 50}, "permittivity_at_633_nm": {"ε1": -0.65, "ε2": 14}, "interband_ε2": {"0.5 eV": 77, "0.75 eV": 38, "1 eV": 25, "1.25 eV": 19, "1.5 eV": 14, "2 eV": 14, "3 eV": 12, "5 eV": 8.3}, "plasmonic_quality_−ε1/ε2_at_633_nm": 0.05, "colour_CIELAB": {"L*": 74, "a*": 2, "b*": 0, "C*": 2}, "sunlight_absorbed_by_an_opaque_piece_percent": 43, "daylight_through_a_10_nm_film_percent": 32, "width_of_hyperbolic_range_eV": 0.0, "absorption_of_a_small_sphere_in_water_um2_per_um3": {"400 to 700 nm": 18, "700 to 1350 nm": 7.6}, "mean_interband_ε2_from_800_to_2500_nm": 30}, "ground_state": {"method": "r²SCAN", "program": "dft", "energy_above_hull_meV_per_atom": 16, "magnetic_order": "none"}, "notes_on_the_results": {"notes": ["The free electrons' plasma energy is 4.47 eV (4.8 across c and 3.8 along c). The plasmon is given for light polarised across c, where the crystal conducts best. That polarisation's ε₁ first rises through zero at 1.64 eV, but with an ε₂ of 15 that is too damped to count as a plasmon. The lowest zero that is sharp, or has little loss, is the plasmon at 14.16 eV.", "For light polarised across c, the ε₂ of the transitions between bands is already over 1 at 0.3 eV, the lowest energy that is looked at, so no onset is given. A clear window, in which it stays under 1 just above the plasmon, is looked for only where the plasmon lies under 5 eV.", "At 633 nm, depending on the polarisation, it reflects 51% across c and 44% along c, a contrast of 8 points by the unrounded values.", "The absorption of a small sphere of it in water has no strong, clear peak between 0.5 and 5 eV, but rises to 61 μm² per μm³ by 5 eV. The sphere's plasmon needs ε₁ near −3.5 and a small ε₂.", "From 2.60 eV to 3.69 eV, ε₁ is negative for one polarisation and positive for another, and that is the widest of several such stretches. But to count as hyperbolic it has to be larger in size than ε₂ in both, and no such range is 0.05 eV wide. Within that stretch it comes nearest at 3.32 eV, where ε is −0.67 + 11i across c and 3.0 + 12i along c."]}, "run_times": {"this_property": ["r²SCAN single point with independent-particle optics (10 atoms, 300 k-points, 75-point k-mesh for the optics, 155 bands, k·p interpolation between the k-points): 99 s on 4 vCPUs (AMD EPYC)."]}}